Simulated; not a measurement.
{"formula": "TiNiPd", "space_group": "C2/m", "property": "optical response and colour of a metal", "method": {"name": "r²SCAN", "program": "dft", "known_error": "In our tests on 21 metals, its reflectance near 633 nm missed the measured one by 4 percentage points in the median, but by 19 to 28 in copper, TiN and AuAl₂, and in an earlier test by 38 in VN."}, "notes": ["The spectrum is that of independent particles, without local fields or spin–orbit coupling. The free electrons' damping isn't calculated, but taken as 0.1 eV. The transitions between bands are smeared by 0.1 eV, and their lifetimes, which would smooth peaks and dips, are left out.", "A reflectance is a flat surface's at normal incidence, and the colour is that of its mirror reflection in daylight. They and ε are means over polarisations. The film is free-standing and has that mean ε, and the sunlight is AM1.5G. The sphere is far smaller than the wavelength, and a value for a range is a mean over photon energy.", "The lowest plasmon is taken as the first energy at which ε₁ rises through zero with an ε₂ under 2, or under 5 if that zero is sharp. The strongest peak of energy loss can lie far higher. Over 8 eV ε₁ often grazes zero, so the plasmon can be many eV wide, and another zero could have counted. Its energy hasn't been tested against measurement."], "structure": {"cell": {"a": 8.898, "b": 2.997, "c": 6.615, "beta": 111.48}, "sites": [["Ti", "4i", 0.0097, 0, 0.2376], ["Ni", "4i", 0.348, 0, 0.9516], ["Pd", "4i", 0.3319, 0, 0.3896]], "relaxed_in": "r²SCAN", "starting_structure": "a calculated one from the Alexandria database"}, "values": {"unscreened_plasma_energy_of_free_electrons_eV": 3.68, "least_unscreened_plasma_energy_over_polarisations_eV": 3.38, "polarisation_of_plasmon_and_onset": "in the direction in which the crystal conducts best", "lowest_plasmon_eV": 11.15, "interband_onset_eV": null, "reflectance_percent": {"450 nm": 57, "550 nm": 51, "633 nm": 50, "650 nm": 49}, "permittivity_at_633_nm": {"ε1": 15, "ε2": 21}, "interband_ε2": {"0.5 eV": 61, "0.75 eV": 34, "1 eV": 25, "1.25 eV": 17, "1.5 eV": 16, "2 eV": 22, "3 eV": 26, "5 eV": 9.9}, "colour_CIELAB": {"L*": 77, "a*": 1, "b*": -5, "C*": 5}, "sunlight_absorbed_by_an_opaque_piece_percent": 46, "daylight_through_a_10_nm_film_percent": 18, "width_of_hyperbolic_range_eV": 0.0, "absorption_of_a_small_sphere_in_water_um2_per_um3": {"400 to 700 nm": 8.2, "700 to 1350 nm": 5.3}, "mean_interband_ε2_from_800_to_2500_nm": 28}, "ground_state": {"method": "r²SCAN", "program": "dft", "energy_above_hull_meV_per_atom": 25, "magnetic_order": "none"}, "notes_on_the_results": {"notes": ["The free electrons' plasma energy is 3.68 eV (4.1 along c, 3.5 perpendicular to the bc plane and 3.4 along b). The plasmon is given for light polarised in the direction in which the crystal conducts best. That polarisation's ε₁ first rises through zero at 1.30 eV, but with an ε₂ of 20 that is too damped to count as a plasmon. The lowest zero that is sharp, or has little loss, is the plasmon at 11.15 eV.", "Up to 8 eV, the mean ε₂ of the transitions between bands has a local peak of 29 at 2.7 eV. For light polarised in the direction in which the crystal conducts best, the ε₂ of the transitions between bands is already over 1 at 0.3 eV, the lowest energy that is looked at, so no onset is given. A clear window, in which it stays under 1 just above the plasmon, is looked for only where the plasmon lies under 5 eV.", "At 633 nm, depending on the polarisation, the reflectance runs from 48 to 52%, a contrast of 4 points.", "The absorption of a small sphere of it in water has no strong, clear peak between 0.5 and 5 eV, but rises to 49 μm² per μm³ by 5 eV. The sphere's plasmon needs ε₁ near −3.5 and a small ε₂.", "From 0.78 eV to 1.33 eV, ε₁ is negative for one polarisation and positive for another, and that is the widest of several such stretches. But to count as hyperbolic it has to be larger in size than ε₂ in both, and no such range is 0.05 eV wide. Within that stretch it comes nearest at 0.96 eV, where ε is −15 + 33i at 12° from c and 7.1 + 14i at 33° from a."]}, "run_times": {"this_property": ["r²SCAN single point with independent-particle optics (6 atoms, 768 k-points, 384-point k-mesh for the optics, 106 bands, k·p interpolation between the k-points): 2.3 min on 4 vCPUs (AMD EPYC)."]}}